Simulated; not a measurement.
{"step": "(CH3)2NNH2* → CH3N(CH2)NH2* + H*", "covered_by": "PhEt*, 3 in the cell, or 1.7 a nm²", "abbreviations": {"PhEt": "ethylbenzene, C8H10"}, "face": "Mo(110)", "about": "Part of a network of reactions for the thermal atomic layer deposition of Mo on itself. The slab was cut from the crystal at rev-vdW-DF2's lattice (a = 3.149 Å), and is 6.7 Å thick, with its lowest 50% of atoms held. In rev-vdW-DF2's tests of this slab with Cl, CO and an adatom, a finer k-mesh than the energies' moved an energy of adsorption by up to 0.03 eV (1.5%), a wider cell (where the site was the same) by 0.02 eV (0.8%), and more held layers by 0.02 eV (0.9%), where the percentages are of those energies' mean size. ", "method": "Plane-wave PAW DFT in our DFT code. rev-vdW-DF2 made the structures and vibrations, from starts that learned potentials proposed, and r²SCAN+rVV10, optB88-vdW and RPBE are single points on those structures. optB88-vdW is close kin to rev-vdW-DF2, so their agreement shows little. RPBE has no dispersion, so it binds large fragments too weakly, to the slab and to each other. A star marks what is adsorbed. Energies are electronic, with no zero-point energy unless they say so. PET-MAD ran with D3 dispersion. The slab is Mo100, with its lowest 50 atoms held, in a cell of 1.75 nm² by 25 Å, with a dipole correction. Its k-mesh is 2×2 shifted for structures and 3×3 for energies, which are extrapolated from a Gaussian smearing of 0.2 eV. Each energy had a search for lower electronic states. rev-vdW-DF2's also tested for a magnet, and the other methods have spin only where it found one. In a bond or a structure the slab's atoms are marked (s) and the layer's (l), and z is from the slab's highest atom under the layer alone. Atoms count as bonded within 1.22 times the sum of their covalent radii plus 0.1 Å, and hollows of different stacking aren't told apart. Wavenumbers are with the slab held still, so by the reduced mass the stretch of a bond to one of its atoms is too low, by up to about half where that atom is much the lighter. The layer is held still too, so the stretch of a heavy atom's bond to one of its light atoms can be several times too low. The layer's copies are spectators, and whatever the equation names is added to them. Every structure has that same count, which stay whole on the slab but are arranged anew, and its energy is taken against the layer alone, as its own search arranged it, which needn't be the lowest way. What is added can squeeze the spectators into the rest of a small cell, which can cost more than on a wide face at this coverage. Only a metal atom that is added, bare or in a complex, may bond to spectators, and not if one of its ligands is their like. Any other bond to one counts as another species, and so as another step. Whether such a layer would form, or last at a process's temperature, isn't tested here. Each reactant and product is at its lowest found, in a cell of its own with the whole layer.", "the_layer_alone_in_rev-vdW-DF2": {"copies_by_their_bonds": {"C to 1 Mo (×3); C to 2 Mo (×2); C to 3 Mo": 3}}, "search": "The learned potential PET-MAD began 18 scans and 40 guesses with the bonds half made, tried tops in 80 further arrangements of the spectators, and refined the lowest. DFT tried 3 of its lowest paths, and a lower one may exist. Moves between sites, of the spectators too, are taken to be faster than the step.", "known_errors": ["Against 15 barriers of small molecules on Ru, Rh, Ir and NiAl, derived from measurements (three are those of functionals that match molecular beams, one of them RPBE), the mean absolute error was 0.41 eV (46% of the mean size) in rev-vdW-DF2, 0.50 (55%) in r²SCAN+rVV10, 0.35 (39%) in optB88-vdW and 0.16 (18%) in RPBE. On average rev-vdW-DF2 put the 7 from the gas 0.56 eV (77%) too low, the 5 splittings on the surface 0.29 eV (31%) too low and the 3 recombinations 0.28 eV (22%) too high. In rev-vdW-DF2, 29 differences between them of over 0.2 eV (0.87 on average) were 58% off, and 86% had the right sign. So rev-vdW-DF2 missed our pass mark (0.2 eV and 25%, with differences under 50% off and 85% right in sign). RPBE met it. Trends between faces are barely tested. No measured case had a halogen, a precursor or a large ligand, or was on Mo or a silicide.", "That check is of clean faces. Among spectators only two values were checked, water's binding among O on Ru and CO's barrier to burning among O on Rh (with 0.44 of a layer, against the measured 0.5), and the mean absolute error was 0.18 eV (20% of the mean size) in rev-vdW-DF2, 0.33 (37%) in r²SCAN+rVV10, 0.18 (21%) in optB88-vdW and 0.27 (30%) in RPBE. These are too few for a pass.", "A lower arrangement may exist. A fragment that is no step's reactant has seldom had such a start.", "Of 161 random states and tops on covered faces, a search twice as long from another seed found one lower by over 0.1 eV for 29 (18%), by 1.12 eV at most, and only a higher one for 25. It found one for 1 of the 2 that had none.", "In 14 random cases with no spin in the narrower cells, VASP's r²SCAN+rVV10 gave the saddles' heights over their two ends within 0.008 eV of this program's on average (1.0% of their mean size), and 0.04 eV at worst."], "outcome": "The top is a saddle that was converged on DFT's forces, with a negative curvature along its mode. DFT relaxations from its two sides gave the structures before and after it. Those could stop at 0.05 eV/Å, so either may be a shelf and no true minimum.", "top_above_the_reactants_eV": {"covered": {"rev-vdW-DF2": 0.34, "r²SCAN+rVV10": 0.35, "optB88-vdW": 0.44, "RPBE": 0.45, "range": "0.11 eV, 28% of their mean size (0.10 eV without RPBE)"}, "clean": {"rev-vdW-DF2": 0.5, "r²SCAN+rVV10": 0.52, "optB88-vdW": 0.58, "RPBE": 0.63}}, "top_above_the_free_molecule_eV": {"covered": {"rev-vdW-DF2": -0.96, "r²SCAN+rVV10": -1.08, "optB88-vdW": -0.94, "RPBE": 0.57, "range": "1.65 eV, 186% of their mean size (0.14 eV without RPBE)", "signs": "differ, but only by RPBE's"}, "clean": {"rev-vdW-DF2": -1.28, "r²SCAN+rVV10": -1.46, "optB88-vdW": -1.22, "RPBE": 0.02}}, "rise_of_the_top_from_the_clean_face_eV": {"rev-vdW-DF2": 0.32, "r²SCAN+rVV10": 0.37, "optB88-vdW": 0.28, "RPBE": 0.55, "range": "0.27 eV, 71% of their mean size (0.09 eV without RPBE)", "signs": "agree"}, "rates": {"about": "By transition-state theory, at kT/h over the highest in free energy of the top and the two sides, with no tunnelling, diffusion or count of equivalent paths. Where two fragments meet, a constant is per site, and is to be multiplied by both coverages. The adsorbate's atoms vibrate harmonically on a rigid slab, with imaginary modes and those under 50 cm⁻¹ raised to that, which understates the entropy of what is loosely bound. They leave out the layer's own vibrations and the entropy of its arrangements. The products apart have no energy here, so no rise to them is counted.", "°C": [200, 300, 400], "forward": {"rev-vdW-DF2_zero_point_change_to_the_top_eV": -0.17, "rev-vdW-DF2_prefactor_over_the_top_at_300_°C_per_s": "2.7e+12", "log10_rate_constant_per_s": {"rev-vdW-DF2": [10.5, 10.9, 11.2], "r²SCAN+rVV10": [10.4, 10.8, 11.1], "optB88-vdW": [9.4, 10.0, 10.4], "RPBE": [9.3, 9.9, 10.3], "range": [1.2, 1.0, 0.9], "range_without_RPBE": [1.1, 0.9, 0.8]}}, "from_the_gas": {"about": "Of an ideal gas that is trapped at every collision, and then either leaves or takes this step, on 15 sites a nm². It assumes a free way to where the path begins, which may be a ready hole in the layer, so the real chance may be orders of magnitude lower.", "collisions_per_site_and_s_at_10_Pa": [10000.0, 9500.0, 8700.0], "log10_chance_per_collision_if_the_way_in_is_free": {"rev-vdW-DF2": [0.0, 0.0, 0.0], "r²SCAN+rVV10": [0.0, 0.0, 0.0], "optB88-vdW": [0.0, 0.0, 0.0], "RPBE": [-10.6, -9.7, -8.9], "range": [10.6, 9.7, 8.9], "range_without_RPBE": [0.0, 0.0, 0.0]}}}, "in_rev-vdW-DF2": {"apart": {"(CH3)2NNH2*": "N to 1 Mo (×2)", "H*": "H to 3 Mo"}, "along_the_path": {"before": {"eV_against_the_top_on_the_structures_mesh": -0.41, "parting_C1–H3_Å": 1.11, "bonded": "N to 1 Mo (×2)"}, "top": {"eV_against_the_top_on_the_structures_mesh": 0.0, "parting_C1–H3_Å": 1.41, "bonded": "C to 1 Mo; H to 1 Mo; N to 1 Mo (×2)"}, "after": {"eV_against_the_top_on_the_structures_mesh": -0.9, "parting_C1–H3_Å": 2.38, "bonded": "C to 1 Mo; H to 3 Mo; N to 1 Mo (×2)"}}, "at_the_top": {"bonds_to_the_slab_Å": {"C1–Mo(s)": [2.44], "H3–Mo(s)": [1.85], "N5–Mo(s)": [2.36], "N10–Mo(s)": [2.3]}, "own_bonds_Å": {"C1–N5": 1.47, "N5–C6": 1.48, "N5–N10": 1.46}, "bader_charge_e": -0.33, "bader_charges_e": {"C1": 0.09, "N5": -0.69, "C6": 0.28, "N10": -0.72}, "work_function_eV": {"the_layer_alone": 3.58, "with_it": 3.23}, "wavenumbers_cm-1": "1065i 117 123 153 192 257 282 316 430 463 486 554 671 734 783 926 1002 1040 1081 1114 1139 1193 1276 1369 1385 1412 1429 1521 1665 2843 2886 2975 2988 3037 3163 3268", "to_the_nearest_spectators_Å": ["H4–H(l) 2.33", "H11–H(l) 2.34", "H12–H(l) 2.39"], "structure_Å": "C1 0.00 0.00 2.21; H2 -0.47 0.46 3.11; H3 -0.58 0.94 1.34; H4 -0.10 -1.09 2.30; N5 1.43 0.33 2.14; C6 2.20 -0.21 3.28; H7 2.12 -1.30 3.26; H8 1.80 0.18 4.23; H9 3.26 0.07 3.16; N10 1.54 1.79 2.08; H11 0.99 2.21 2.86; H12 2.54 2.02 2.23; Mo(s) -0.66 -0.18 -0.12; Mo(s) 2.11 -0.25 -0.05; Mo(s) 1.16 2.38 -0.11; H(l) -0.63 -3.35 2.45; H(l) 0.86 4.54 2.70; H(l) 4.77 2.55 2.90"}}, "notes": ["Some of the clean face's values are from a cell of another width.", "In RPBE the reactant lies above the free molecule at this structure, so barriers and rates from that state mean little there."], "doubts": ["The barrier to getting through the layer from the gas has no estimate here, and may be what limits this step."], "run_times": ["a search for a fragment's layers with the learned potential PET-MAD (226 atoms): 3,383 s on 16 vCPUs (AMD EPYC).", "anneals by molecular dynamics, and relaxations with a learned potential, and not DFT (154 atoms): 136 s on one shared H100.", "relaxations with a learned potential, and not DFT (154 atoms): 2 s on one shared H100.", "rev-vdW-DF2 relaxation of a slab in our DFT code, 5 runs (154 atoms): 256 to 524 s each on 16 vCPUs (AMD EPYC).", "a run of our DFT code that needed more memory, 2 runs (154 to 166 atoms): 186 to 613 s each on 16 vCPUs (AMD EPYC, Intel Xeon).", "rev-vdW-DF2 single point on a slab in our DFT code, with a search for lower electronic states, 2 runs (154 to 166 atoms): 259 to 337 s each on 32 vCPUs (AMD EPYC).", "a search for a fragment's poses with the learned potential PET-MAD (112 atoms): 461 s on 16 vCPUs (AMD EPYC).", "a search for a step's saddles with the learned potential PET-MAD, 2 runs (112 to 166 atoms): 1,133 to 1,205 s each on 16 vCPUs (AMD EPYC, Intel Xeon).", "a search for a fragment's poses among spectators with the learned potential PET-MAD (166 atoms): 622 s on 16 vCPUs (AMD EPYC).", "rev-vdW-DF2 search for a saddle and its ends in our DFT code, with the learned potential PET-MAD choosing the steps (166 atoms): 5,801 s on 16 vCPUs (Intel Xeon).", "rev-vdW-DF2 single point on a slab in our DFT code, with a search for lower electronic states, 2 runs (154 atoms): 61 to 548 s each on 16 vCPUs (AMD EPYC).", "r²SCAN+rVV10 single point on a slab in our DFT code, with a search for lower electronic states, 2 runs (154 to 166 atoms): 287 to 332 s each on 16 vCPUs (AMD EPYC).", "optB88-vdW single point on a slab in our DFT code, with a search for lower electronic states, 2 runs (154 to 166 atoms): 117 to 141 s each on 16 vCPUs (AMD EPYC).", "RPBE single point on a slab in our DFT code, with a search for lower electronic states, 2 runs (154 to 166 atoms): 88 to 95 s each on 16 vCPUs (AMD EPYC).", "rev-vdW-DF2 force constants of an adsorbate by finite differences in our DFT code, 2 runs (166 atoms): 1,242 to 1,742 s each on 16 vCPUs (AMD EPYC)."]}